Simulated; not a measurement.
{"formula": "Cs4Rb3AgCl8", "space_group": "C2/m", "property": "band gap", "method": {"name": "HSE06, without phonons or spin–orbit coupling, but for the values that name the coupling", "program": "dft"}, "notes": ["Whether the gap is direct is left open, since the calculated cell is nearly 4 copies of a smaller one, whose bands it folds together."], "structure": {"cell": {"a": 16.31, "b": 9.215, "c": 9.373, "beta": 125.67}, "sites": [["Cs", "2a", 0, 0, 0], ["Cs", "2b", 0, 0.5, 0], ["Cs", "4f", 0.25, 0.25, 0.5], ["Rb", "2c", 0, 0, 0.5], ["Rb", "4e", 0.25, 0.25, 0], ["Ag", "2d", 0, 0.5, 0.5], ["Cl", "4i", 0.259, 0, 0.2478], ["Cl", "4i", 0.244, 0, 0.756], ["Cl", "8j", 0.0052, 0.2762, 0.719]], "relaxed_in": "r²SCAN+rVV10", "starting_structure": "a calculated one from the Alexandria database"}, "values": {"band_gap_eV": 4.67, "gap_type": null, "least_direct_gap_eV": null, "band_gap_with_spin_orbit_eV": 4.64}, "ground_state": {"method": "r²SCAN+rVV10", "program": "dft", "energy_above_hull_meV_per_atom": 72, "band_gap_eV": 3.61, "magnetic_order": "none"}, "notes_on_the_results": {"notes": ["The gap with spin–orbit coupling is HSE06's, less the 0.03 eV that the coupling takes from the gap in r²SCAN on this structure."], "on_the_method": {"known_error": "In our tests on ten ionic halides to which it gave 4 to 6 eV, HSE06 was 1.1 to 2.6 eV narrower than the measured band gap."}}, "run_times": {"this_property": ["HSE06 single point with band energies (16 atoms, 2×2×2 k-mesh, bands at 1 k-point): 27 s on 16 vCPUs (Intel Xeon).", "r²SCAN single point (16 atoms, 16 k-points): 18 s on 4 vCPUs (Intel Xeon).", "r²SCAN single point (16 atoms, 72 k-points): 17 s on 16 vCPUs (Intel Xeon).", "r²SCAN single point with band energies, 2 runs (16 atoms, 16 k-points): 12 s (bands at 35 k-points) and 14 s (bands at 66 k-points) on 16 vCPUs (Intel Xeon).", "r²SCAN+SOC single point with band energies (16 atoms, 16 k-points, with a search for the band edges over many further k-points): 36 s on 16 vCPUs (Intel Xeon).", "Together these used 29 vCPU-minutes.", "Of these, the runs added for a study of the band edges with spin–orbit coupling (methods run: r²SCAN, r²SCAN+SOC) used 22 vCPU-minutes.", "A calculation may also rest on runs that weren't added for it."]}}